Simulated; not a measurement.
{"series": "Core levels after adsorption of the compounds M(NMe2)4 on bare Ir(111)", "what_changes": "the central atom M", "about": "These values are gathered from the members' own records, and the series may have further members that aren't given here. A pair of members is compared in the methods that have both. The methods disagree on it if two put it in opposite orders, each by more than any stated margin, and it's otherwise too close to tell if one is within that margin. Signs are counted likewise. A percentage is null where the mean size is within the margin. Agreement between methods doesn't show that they're right.", "quantities": [{"quantity": "shift of the named atom's line from the free molecule's, in eV", "methods_and_checks": ["Plane-wave PAW DFT in VASP 6.6.1, as the difference of total energies with and without a core hole, corrected on a surface for the hole's periodic images. Each functional takes the same structure, which r²SCAN+rVV10 in our DFT code relaxed, mostly from a learned potential's proposal. Each element's binding energies are tied to one measured line, so the functionals' agreement on their size shows little, and it's their changes between members that test them. The runs have a frozen core, and on our test molecules r²SCAN's 2p shifts of Al, Si, P and S were on average 6 to 7% larger than all-electron PySCF's, by up to 0.6 eV, and some metals' were off by as large a share or more. A small shift whose initial- and final-state parts nearly cancel can be off by a larger one. A member with unlike atoms of an element gives the sort that its note names. Unless the quantity names an element, that atom can be of another element from one member to the next, as the one that binds comes first. Outside metals each face has its own zero, its vacuum level, so a change of binding energy between faces includes that of their potentials, and spectra wouldn't show it as it stands. Members can differ in their site and coverage, and their own records have the known errors."], "members": [{"member": "Ti(NMe2)4", "note": "2p3/2 of Ti in Ti(NMe2)4, bonded to 4 N, and to Ir of the surface; counted from free Ti(NMe2)4's Ti bonded to 4 N; its own record has a doubt; its sort is unchecked against measurements. The runs have no spin, and for such a Ti cases with and without spin compare poorly.", "RPBE": 0.07, "PBEsol": 0.38}, {"member": "Zr(NMe2)4", "note": "3d5/2 of Zr in Zr(NMe2)4, bonded to 4 N, and to 2 Ir of the surface; counted from free Zr(NMe2)4's Zr bonded to 4 N; its sort is unchecked against measurements", "r²SCAN": 0.4, "RPBE": 0.27, "PBEsol": 0.54}, {"member": "Sn(NMe2)4", "note": "3d5/2 of Sn in Sn(NMe2)4, bonded to 4 N, and to 2 Ir of the surface; counted from free Sn(NMe2)4's Sn bonded to 4 N; its own record has a doubt; its sort is unchecked against measurements", "r²SCAN": -0.85, "RPBE": -0.93, "PBEsol": -0.7}, {"member": "Hf(NMe2)4", "note": "4f7/2 of Hf in Hf(NMe2)4, bonded to 4 N, and to 2 Ir of the surface; counted from free Hf(NMe2)4's Hf bonded to 4 N; its sort is unchecked against measurements", "r²SCAN": 0.46, "RPBE": 0.35, "PBEsol": 0.6}]}, {"quantity": "N 1s binding energy from the Fermi level, in eV", "methods_and_checks": ["Plane-wave PAW DFT in VASP 6.6.1, as the difference of total energies with and without a core hole, corrected on a surface for the hole's periodic images. Each functional takes the same structure, which r²SCAN+rVV10 in our DFT code relaxed, mostly from a learned potential's proposal. Each element's binding energies are tied to one measured line, so the functionals' agreement on their size shows little, and it's their changes between members that test them. The runs have a frozen core, and on our test molecules r²SCAN's 2p shifts of Al, Si, P and S were on average 6 to 7% larger than all-electron PySCF's, by up to 0.6 eV, and some metals' were off by as large a share or more. A small shift whose initial- and final-state parts nearly cancel can be off by a larger one. A member with unlike atoms of an element gives the sort that its note names. Unless the quantity names an element, that atom can be of another element from one member to the next, as the one that binds comes first. Outside metals each face has its own zero, its vacuum level, so a change of binding energy between faces includes that of their potentials, and spectra wouldn't show it as it stands. Members can differ in their site and coverage, and their own records have the known errors."], "members": [{"member": "Ti(NMe2)4", "note": "1s of N in Ti(NMe2)4, bonded to 2 C and Ti, and to Ir of the surface; its sort is unchecked against measurements", "r²SCAN": 398.67, "RPBE": 398.7, "PBEsol": 398.85}, {"member": "Zr(NMe2)4", "note": "1s of N in Zr(NMe2)4, bonded to 2 C and Zr, and to Ir of the surface; its sort is unchecked against measurements", "r²SCAN": 397.92, "RPBE": 398.0, "PBEsol": 398.15}, {"member": "Sn(NMe2)4", "note": "1s of N in Sn(NMe2)4, bonded to 2 C and Sn, and to Ir of the surface; its own record has a doubt; its sort is unchecked against measurements", "r²SCAN": 397.68, "RPBE": 397.77, "PBEsol": 397.95}, {"member": "Hf(NMe2)4", "note": "1s of N in Hf(NMe2)4, bonded to 2 C and Hf, and to Ir of the surface; its sort is unchecked against measurements", "r²SCAN": 397.95, "RPBE": 398.04, "PBEsol": 398.19}], "agreement": {"margin": 0.1, "all methods": {"on_each_member's_sign": {"agree": 4, "disagree": 0}, "on_each_pair's_order": {"agree": 5, "disagree": 0, "too_close_to_tell": 1}}, "RPBE against r²SCAN": {"on_each_member's_sign": {"agree": 4, "disagree": 0}, "on_each_pair's_order": {"agree": 5, "disagree": 0, "too_close_to_tell": 1}, "mean_difference": 0.0725, "mean_absolute_difference_as_percent_of_the_mean_size": 0.0, "mean_absolute_difference_in_changes_between_members_as_percent_of_their_mean_size": 6.3}, "PBEsol against r²SCAN": {"on_each_member's_sign": {"agree": 4, "disagree": 0}, "on_each_pair's_order": {"agree": 5, "disagree": 0, "too_close_to_tell": 1}, "mean_difference": 0.23, "mean_absolute_difference_as_percent_of_the_mean_size": 0.1, "mean_absolute_difference_in_changes_between_members_as_percent_of_their_mean_size": 9.3}}}, {"quantity": "C 1s binding energy from the Fermi level, in eV", "methods_and_checks": ["Plane-wave PAW DFT in VASP 6.6.1, as the difference of total energies with and without a core hole, corrected on a surface for the hole's periodic images. Each functional takes the same structure, which r²SCAN+rVV10 in our DFT code relaxed, mostly from a learned potential's proposal. Each element's binding energies are tied to one measured line, so the functionals' agreement on their size shows little, and it's their changes between members that test them. The runs have a frozen core, and on our test molecules r²SCAN's 2p shifts of Al, Si, P and S were on average 6 to 7% larger than all-electron PySCF's, by up to 0.6 eV, and some metals' were off by as large a share or more. A small shift whose initial- and final-state parts nearly cancel can be off by a larger one. A member with unlike atoms of an element gives the sort that its note names. Unless the quantity names an element, that atom can be of another element from one member to the next, as the one that binds comes first. Outside metals each face has its own zero, its vacuum level, so a change of binding energy between faces includes that of their potentials, and spectra wouldn't show it as it stands. Members can differ in their site and coverage, and their own records have the known errors."], "members": [{"member": "Ti(NMe2)4", "note": "1s of C in Ti(NMe2)4, bonded to 3 H and N; its sort is unchecked against measurements", "r²SCAN": 285.22, "RPBE": 285.2, "PBEsol": 285.15}, {"member": "Zr(NMe2)4", "note": "1s of C in Zr(NMe2)4, bonded to 3 H and N; its sort is unchecked against measurements", "r²SCAN": 284.64, "RPBE": 284.66, "PBEsol": 284.62}, {"member": "Sn(NMe2)4", "note": "1s of C in Sn(NMe2)4, bonded to 3 H and N; its own record has a doubt; its sort is unchecked against measurements", "r²SCAN": 285.0, "RPBE": 285.05, "PBEsol": 285.05}, {"member": "Hf(NMe2)4", "note": "1s of C in Hf(NMe2)4, bonded to 3 H and N; its sort is unchecked against measurements", "r²SCAN": 284.61, "RPBE": 284.64, "PBEsol": 284.6}], "agreement": {"margin": 0.1, "all methods": {"on_each_member's_sign": {"agree": 4, "disagree": 0}, "on_each_pair's_order": {"agree": 4, "disagree": 0, "too_close_to_tell": 2}}, "RPBE against r²SCAN": {"on_each_member's_sign": {"agree": 4, "disagree": 0}, "on_each_pair's_order": {"agree": 5, "disagree": 0, "too_close_to_tell": 1}, "mean_difference": 0.02, "mean_absolute_difference_as_percent_of_the_mean_size": 0.0, "mean_absolute_difference_in_changes_between_members_as_percent_of_their_mean_size": 10.0}, "PBEsol against r²SCAN": {"on_each_member's_sign": {"agree": 4, "disagree": 0}, "on_each_pair's_order": {"agree": 4, "disagree": 0, "too_close_to_tell": 2}, "mean_difference": -0.0125, "mean_absolute_difference_as_percent_of_the_mean_size": 0.0, "mean_absolute_difference_in_changes_between_members_as_percent_of_their_mean_size": 16.9}}}, {"quantity": "shift from the substrate's own line, of a surface atom that the species has changed, in eV", "methods_and_checks": ["Plane-wave PAW DFT in VASP 6.6.1, as the difference of total energies with and without a core hole, corrected on a surface for the hole's periodic images. Each functional takes the same structure, which r²SCAN+rVV10 in our DFT code relaxed, mostly from a learned potential's proposal. Each element's binding energies are tied to one measured line, so the functionals' agreement on their size shows little, and it's their changes between members that test them. The runs have a frozen core, and on our test molecules r²SCAN's 2p shifts of Al, Si, P and S were on average 6 to 7% larger than all-electron PySCF's, by up to 0.6 eV, and some metals' were off by as large a share or more. A small shift whose initial- and final-state parts nearly cancel can be off by a larger one. A member with unlike atoms of an element gives the sort that its note names. Unless the quantity names an element, that atom can be of another element from one member to the next, as the one that binds comes first. Outside metals each face has its own zero, its vacuum level, so a change of binding energy between faces includes that of their potentials, and spectra wouldn't show it as it stands. Members can differ in their site and coverage, and their own records have the known errors."], "members": [{"member": "Ti(NMe2)4", "note": "4f7/2 of surface Ir bonded to 9 Ir, and to N of the species; its sort is unchecked against measurements", "r²SCAN": -0.12, "RPBE": -0.13, "PBEsol": -0.12}, {"member": "Zr(NMe2)4", "note": "4f7/2 of surface Ir bonded to 9 Ir, and to N of the species; its sort is unchecked against measurements", "r²SCAN": -0.12, "RPBE": -0.12, "PBEsol": -0.12}, {"member": "Sn(NMe2)4", "note": "4f7/2 of surface Ir bonded to 9 Ir, and to N of the species; its own record has a doubt; its sort is unchecked against measurements", "r²SCAN": -0.12, "RPBE": -0.12, "PBEsol": -0.11}, {"member": "Hf(NMe2)4", "note": "4f7/2 of surface Ir bonded to 9 Ir, and to N of the species; its sort is unchecked against measurements", "r²SCAN": -0.12, "RPBE": -0.13, "PBEsol": -0.12}], "agreement": {"margin": 0.1, "all methods": {"on_each_member's_sign": {"agree": 4, "disagree": 0}, "on_each_pair's_order": {"agree": 0, "disagree": 0, "too_close_to_tell": 6}}, "RPBE against r²SCAN": {"on_each_member's_sign": {"agree": 4, "disagree": 0}, "on_each_pair's_order": {"agree": 0, "disagree": 0, "too_close_to_tell": 6}, "mean_difference": -0.005, "mean_absolute_difference_as_percent_of_the_mean_size": 4.2, "mean_absolute_difference_in_changes_between_members_as_percent_of_their_mean_size": null}, "PBEsol against r²SCAN": {"on_each_member's_sign": {"agree": 4, "disagree": 0}, "on_each_pair's_order": {"agree": 0, "disagree": 0, "too_close_to_tell": 6}, "mean_difference": 0.0025, "mean_absolute_difference_as_percent_of_the_mean_size": 2.1, "mean_absolute_difference_in_changes_between_members_as_percent_of_their_mean_size": null}}}]}